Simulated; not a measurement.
{"title": "F₂ breaking the Si–Ge back bond of (*Ge)(*Si)(*SiH)SiH, on Si(100)-(2×1), with one H on each dimer atom", "sort": "cleavage of a back bond", "process": "chemical etching, by neutral molecules or atoms in a vacuum, with no ions, light or solvent", "equation": "(*Ge)(*Si)(*SiH)SiH + F₂(g) → (*Si)(*SiH)SiHF + *GeF", "notation": "A star marks an atom that is bound to the rest of the solid, a dot a dangling bond, and (g) one molecule or atom in the gas.", "surface": "Si(100)-(2×1), with one H on each dimer atom. Ge took the place of one of the Si atoms that bind the reacting atom to the solid.", "molecules": ["F₂, fluorine"], "series": [{"series": "A molecule breaks one of a surface atom's bonds (the proton's relay: none; the surface: Si(100)-(2×1), with one H on each dimer atom; the site: 1; the bond: to *Ge (a back bond); the atom's end groups: H; the atom's bonds to the solid: 3; the atom's replaced neighbours: 1 Ge)", "what_changes": "the etchant", "here": "F₂"}, {"series": "A molecule breaks one of a surface atom's bonds (the etchant: F₂; the proton's relay: none; the surface: Si(100)-(2×1), with one H on each dimer atom; the site: 1; the atom's end groups: H; the atom's bonds to the solid: 3; the atom's replaced neighbours: 1 Ge; the kind of bond: one to the solid)", "what_changes": "the bond", "here": "to *Ge (a back bond)"}, {"series": "A molecule breaks one of a surface atom's bonds (the etchant: F₂; the proton's relay: none; the surface: Si(100)-(2×1), with one H on each dimer atom; the site: 1; the atom's end groups: H; the atom's bonds to the solid: 3; the kind of bond: one to the solid)", "what_changes": "the atom's replaced neighbours, and where an atom has unlike bonds the one that breaks", "here": "1 Ge, bond to *Ge (a back bond)"}], "method": {"slab": "The slab was cut from the bulk crystal, with 7 atomic layers and an H-capped back. The lowest 2 layers and their H are held. For this record DFT relaxed all but the 32 held atoms of the slab's 80 (GeSi₅₅H₂₄), in a periodic cell of 10.87 by 10.87 Å at 90° (1.18 nm²) that is 22.5 Å high.", "dft": "Plane-wave PAW DFT, with a cutoff of 570 eV (around which the plane waves fade out), a 2×2 mesh of k-points shifted from Γ by 0.5 and 0.5 of a step, Gaussian smearing of 0.01 eV and a dipole correction. Each gas is one molecule in a box, at the same cutoff. Structures were converged on r²SCAN+rVV10's own forces, to 0.03 eV/Å unless a doubt says otherwise, by our optimiser, in which a learned potential only chooses the next point. Each energy is then a single point with a search for lower electronic states, magnetic ones included. The values in HSE06-D3(BJ), rev-vdW-DF2, RPBE and ωB97M-V are such single points on r²SCAN+rVV10's structures, and not those methods' own minima or saddles. RPBE has no dispersion term, so can put a state that dispersion binds, as it does a large adsorbed molecule, far too high.", "search": "Paths were searched with the potential PET-MAD (PET-MAD-S 1.6, learned from r²SCAN without spin), with D3(BJ) added. From 1 choice of reacting atoms it relaxed 80 poses with the bonds half made, tried to climb from 16 of them to saddles, and drove the bonds from 26 other starts, and found 0 paths. A path, or another reaction altogether, may exist. Beside those counts, a second search from 40 new starts, with another learned potential, offered DFT no further path. Paths that begin after some other reaction were refused. That was so for 11 of the first search's tries, so another reaction may come first. Products with no other broken bond were also sought from every side of the bond. A further try sought open lines along which to lead the etchant to the bond, but none looked promising in PET-MAD, so DFT followed none.", "zero_point_terms": "They are harmonic, from the vibrations of 14 atoms at and around the reacting bonds, with all the others held."}, "known_errors": ["Where 17 saddles from the same search were set against experiments, mostly for small molecules on silicon and metals, r²SCAN+rVV10's energy from the gas was off by 0.38 eV on average (70% of their mean size), and too low in 16. Against seven measured activation energies of eliminations from silanes, halodisilanes and germanes in the gas, r²SCAN+rVV10 with zero-point terms was off by 0.18 eV on average (8%), and missed our mark on the changes between like reactions (0.28 eV off, or about 100% of their mean size). On those molecules ωB97M-V (7%) and CCSD(T) (5%) met our marks. The highest step of one atom's removal didn't predict the measured activation energies of eight whole etches of Si and SiO₂, and missed our mark. Three of those, all by halogens or their atoms, had a stage for which no path to a stable product was found, and the other five were off by 0.8 eV on average (about 80%).", "In a random 44 steps with a whole barrier, a harder search from another seed moved that by a mean 0.04 eV (3%), and lowered no highest saddle by over 0.05 eV, but in two it found only a barrier 0.3 or 0.5 eV (5 or 48%) higher. Of eight with a partial or stray path, it lowered one by 1.05 eV (75% of those barriers' mean). Of 11 with no barrier, it gave a saddle in one. ", "Energies are electronic ones, extrapolated to no smearing, with no zero-point, thermal or entropy terms and no spin–orbit coupling. They hold for this slab and coverage, and the slab's size wasn't varied for this case."], "doubts": ["In this step both of the molecule's halves form new bonds. A step in which one atom is taken and the rest escapes as a radical wasn't searched, and may be easier.", "This is the flat monohydride, whereas a wafer that was last cleaned in HF is rougher and richer in H."], "reacting_bonds": {"mechanism_searched": "The reacting Si atom gains F, and the Ge atom from which it parts gains F.", "where_the_product's_search_began": "directly", "bonds_to_form": ["Si49–F81", "Ge48–F82"], "bonds_to_break": ["F81–F82", "Si49–Ge48"]}, "outcome": "No path for this step was found, so the barrier is unknown. The search ended thus: “The search with the potential found no path.” The product is the lowest that a separate search with the potential found, relaxed by DFT.", "values": [{"quantity": "barrier", "definition": "No path was found.", "eV": null}, {"quantity": "reaction energy", "definition": "The energy of the surface after the step less that of the reactants apart. It's negative where the step releases energy.", "eV": {"r²SCAN+rVV10": -6.23, "HSE06-D3(BJ)": -6.0, "rev-vdW-DF2": -5.93, "RPBE": -5.38, "ωB97M-V": -6.31}, "agreement": "The slab's 4 methods with dispersion agree on the sign, and span 0.38 eV, or 6% of r²SCAN+rVV10's value. RPBE, without dispersion, has the same sign as r²SCAN+rVV10.", "zero_point_term_to_add_eV": {"r²SCAN+rVV10": 0.06}}], "states": {"about": "All of these are r²SCAN+rVV10's, unless a key names another method. An atom's number is its place in the cell, and a bonded neighbour is any atom within about 1.3 times the sum of the covalent radii, which at a saddle can be a mere contact. Energies count from the surface before the step, with any arriving gas far away. Stiff vibrations are the harmonic ones above 1300 cm⁻¹, of the atoms around the reacting bonds alone. Bader's charges are left out where their basins were doubtful, and on a slab with covalent bonds between like atoms, where their signs can mislead. Löwdin's are on another scale, and are too positive by the electrons that their orbitals miss, as their mean shows. A slab's gap and edges are those of the whole thin slab at its k-points, surface states and underside included, so they aren't the material's own. Those points omit Γ, so they can overstate even the slab's gap, and serve only to compare states. Where a molecule has no bound empty level, its LUMO is a state of its box. The dipole is the whole cell's, and is positive where its positive end is on top.", "in_order": [{"state": "the surface before the step", "is": "a minimum", "lengths_Å": {"Si49–Ge48": 2.39}, "stiff_vibrations_per_cm": [2155, 2160, 2164], "bonded_neighbours_Å": {"Ge48": "Si36 2.39, Si49 2.39, Si56 2.39, Si33 2.41", "Si49": "H73 1.49, Si41 2.35, Si52 2.41, Ge48 2.39"}, "loewdin_charges_e": {"Ge48": -0.09, "Si49": 0.18, "mean of all atoms": 0.04}, "gap_eV": {"r²SCAN+rVV10": 1.68, "HSE06-D3(BJ)": 2.11}, "band_edges_from_the_vacuum_eV": {"r²SCAN+rVV10": {"highest_filled": -5.23, "lowest_empty": -3.54}, "HSE06-D3(BJ)": {"highest_filled": -5.47, "lowest_empty": -3.36}}, "dipole_e_Å": 0.04}, {"state": "the arriving gas", "is": "a molecule of F₂", "lengths_Å": {"F81–F82": 1.4}, "bonded_neighbours_Å": {"F81": "F82 1.40", "F82": "F81 1.40"}, "loewdin_charges_e": {"F81": 0.02, "F82": 0.02, "mean of all atoms": 0.02}, "homo_lumo_gap_eV": {"r²SCAN+rVV10": 4.73, "HSE06-D3(BJ)": 7.19}}, {"state": "the surface after the step", "is": "a minimum", "energy_eV": -6.23, "lengths_Å": {"Si49–F81": 1.6, "Ge48–F82": 1.8, "F81–F82": 2.45, "Si49–Ge48": 3.84}, "stiff_vibrations_per_cm": [2090, 2149, 2183], "bonded_neighbours_Å": {"Ge48": "F82 1.80, Si33 2.37, Si56 2.38, Si36 2.39", "Si49": "H73 1.50, F81 1.60, Si52 2.38, Si41 2.41", "F81": "Si49 1.60", "F82": "Ge48 1.80"}, "loewdin_charges_e": {"Ge48": 0.45, "Si49": 0.86, "F81": -0.47, "F82": -0.48, "mean of all atoms": 0.04}, "gap_eV": {"r²SCAN+rVV10": 1.85, "HSE06-D3(BJ)": 2.29}, "band_edges_from_the_vacuum_eV": {"r²SCAN+rVV10": {"highest_filled": -5.6, "lowest_empty": -3.75}, "HSE06-D3(BJ)": {"highest_filled": -5.86, "lowest_empty": -3.58}}, "dipole_e_Å": -0.19}]}, "structures": {"about": "Positions in Å of the reacting groups and the atoms that hold them, with the vacuum along +z. The minima and saddles are r²SCAN+rVV10's. The slab is periodic in its plane, so two bonded atoms may be printed a cell apart.", "the surface before the step": "Si33 -0.02 5.45 12.47; Si36 2.73 2.71 12.23; Si41 4.16 6.72 13.73; Ge48 1.42 4.01 13.75; Si49 3.26 4.94 14.97; Si52 4.94 3.22 14.95; Si56 0.50 2.17 14.97; H73 2.89 5.32 16.37", "the surface after the step": "Si33 -0.12 5.47 12.35; Si36 2.77 2.73 12.24; Si41 4.24 6.71 13.89; Ge48 1.18 3.90 13.57; Si49 4.11 5.14 15.71; Si52 5.11 3.09 15.04; Si56 0.46 2.14 14.99; H73 5.29 5.60 16.53; F81 2.99 5.10 16.85; F82 1.98 5.12 14.63"}, "run_times": ["r²SCAN+rVV10 relaxation, with the learned potential PET-MAD choosing the steps, 6 runs (80 to 82 atoms): 42 to 84 s each on 16 vCPUs (AMD EPYC, AMD EPYC 9755, Intel Xeon).", "r²SCAN+rVV10 single point, with a search for lower electronic states, 8 runs (80 to 82 atoms): 53 to 346 s each on 16 vCPUs (AMD EPYC, Intel Xeon).", "search for the step's paths with the learned potential PET-MAD and D3(BJ), 2 runs (82 atoms): 717 to 4,434 s each on 16 vCPUs (AMD EPYC, Intel Xeon).", "starts for a second search with the learned potential PET-MAD and D3(BJ), 2 runs (82 atoms): 228 to 272 s each on 8 vCPUs (AMD EPYC).", "searches for saddles and their ends with a learned potential, and not DFT, 2 runs (82 atoms): 100 to 241 s each on one shared H100.", "search for the lowest product with the learned potential PET-MAD and D3(BJ) (82 atoms): 257 s on 16 vCPUs (AMD EPYC).", "r²SCAN+rVV10 relaxation of a molecule in the DFT code, with the learned potential PET-MAD choosing the steps (2 atoms): 16 s on 8 vCPUs (AMD EPYC).", "r²SCAN+rVV10 single point of a molecule in the DFT code, with a search for lower electronic states (2 atoms): 18 s on 8 vCPUs (AMD EPYC).", "rev-vdW-DF2 single point of a molecule in the DFT code, with a search for lower electronic states (2 atoms): 8 s on 8 vCPUs (AMD EPYC).", "RPBE single point of a molecule in the DFT code, with a search for lower electronic states (2 atoms): 5 s on 8 vCPUs (AMD EPYC).", "HSE06-D3(BJ) single point of a molecule in the DFT code, with a search for lower electronic states (2 atoms): 14 s on 8 vCPUs (AMD EPYC).", "ωB97M-V single point of a molecule in the DFT code, with a search for lower electronic states (2 atoms): 33 s on 8 vCPUs (AMD EPYC).", "rev-vdW-DF2 single point, with a search for lower electronic states, 4 runs (80 to 82 atoms): 36 to 160 s each on 16 vCPUs (AMD EPYC, Intel Xeon).", "RPBE single point, with a search for lower electronic states, 4 runs (80 to 82 atoms): 32 to 44 s each on 16 vCPUs (AMD EPYC, Intel Xeon).", "HSE06-D3(BJ) single point, with a search for lower electronic states, 3 runs (80 to 82 atoms): 268 to 830 s each on 16 vCPUs (AMD EPYC, Intel Xeon).", "ωB97M-V single point, with a search for lower electronic states, 3 runs (80 to 82 atoms): 911 to 1,160 s each on 16 vCPUs (AMD EPYC).", "r²SCAN+rVV10 force constants by finite differences in the DFT code, 4 runs (80 to 82 atoms): 662 to 1,249 s each on 16 vCPUs (AMD EPYC 9755, Intel Xeon 6975P-C).", "r²SCAN+rVV10 force constants by finite differences in the DFT code (2 atoms): 20 s on 8 vCPUs (AMD EPYC).", "r²SCAN+rVV10 search for saddles and their ends in the DFT code, with the learned potential PET-MAD choosing the steps (82 atoms): 281 s on 16 vCPUs (AMD EPYC).", "HSE06-D3(BJ) single point, with a search for lower electronic states (80 atoms): 13 s on one H200.", "ωB97M-V single point, with a search for lower electronic states (80 atoms): 38 s on one H200.", "search for open lines to the bond with the learned potential PET-MAD and D3(BJ) (82 atoms): 532 s on 16 vCPUs (AMD EPYC).", "search for an intact product with the learned potential PET-MAD and D3(BJ) (82 atoms): 292 s on 16 vCPUs (AMD EPYC)."]}